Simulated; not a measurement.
{"material": "amorphous SiO₂/largely crystalline HfO₂ with an oxide layer of Sm, at 10.9×10¹⁴ cations/cm²", "family": "thinner and thicker dipole layers between amorphous silica and largely crystalline hafnia", "design": {"dopant": "Sm", "codopant": null, "share": 50, "cations": 12}, "added_cations_1e14_per_cm2": {"Sm": 10.88}, "method": "Learned potentials made this structure. NEP89 quenched the two films, and PET-MAD relaxed them, and then, with every mass set to 25 u, melted the middle of the stack at 5000 K, held it at 3200 K for 4.5 ps, cooled it to 1400 K in 9 ps and then to 100 K, and relaxed it. r²SCAN in our DFT code at 500 eV (PAW, Γ point, dipole correction) then relaxed it for up to 12 steps, towards 0.12 eV/Å. Atoms tagged 0 stayed where the potentials put them, and those tagged 2 moved as one body. The undoped stacks' and crystalline oxides' values were calculated beforehand in our DFT code, with the same PAW files. A threshold shift is the vacuum step of a blank, which is the same stack with a layer of HfO₂, less this stack's. The learned potential is poor for open 4f shells, so it melted Y in place of Sm, and only the DFT relaxation tells the two apart. There Sm is trivalent, with its 4f electrons held in the core, so their levels are left out of the gap. The blank's layer has as many cations as this one. What HSE06 adds to the blank is taken from a blank with eight. No cell was tested for whether bonds still join the silica to the hafnia.", "check_against_measurements": "At this dose the method failed its check. With La, Al and Y, mean shifts from the blank were 0.37 V off, where predicting no shift gives 0.29, though the three came out in the measured order. From the stack with no layer, which wasn't the check's zero, they were 0.20 V off. The measured values were interpolated or scaled from other doses, and the other elements and quantities are unchecked at this one. No measured shift was compared for Sm.", "limits": "There is no silicon channel, gate metal or fixed charge, and the layer was put at the interface by hand. The potentials have no explicit long-range electrostatics. PET-MAD's energies favour large dipoles more than r²SCAN's do, so it probably exaggerates differences between layers. The slab's free faces can set its gap. The melt's height is fixed by an assumed volume for each oxide, which the added thickness mostly repeats.", "note": "This is one small glass. Its step scatters from glass to glass by 0.6 to 1.2 V, depending on the layer, so only the mean of many is a prediction. A state's shares are as our DFT code divides it among the atoms, and another division would give other shares.", "caution": "Some of these results are doubtful; see the notes after them.", "zero_of_the_shifts": "The blank only adds HfO₂ to HfO₂, which should shift nothing, yet its vacuum step lies 0.41 ± 0.05 V from that of the stack with no layer, for an unknown cause. So the zero of these shifts is unsure by about that much, and those from the blank were mostly more negative than the measured ones.", "threshold_shift_of_all_cells_V": {"mean": -0.687, "standard_error": 0.083, "cells": 125, "mean_from_the_stack_with_no_layer": -0.275}, "r2SCAN": {"vacuum_step_hafnia_less_silica_eV": -0.41, "slab_gap_eV": 4.051, "highest_filled_state_shares": {"O": 0.96, "Si": 0.0, "Hf": 0.03, "Sm": 0.02}, "lowest_empty_state_shares": {"O": 0.56, "Si": 0.04, "Hf": 0.12, "Sm": 0.28}, "threshold_shift_V": -1.115, "largest_force_left_eV_per_angstrom": 0.849, "dopants": {"Sm": {"effective_coordination_number": 5.43, "oxygen_bond_angstrom": 2.329, "share_of_its_oxygens_on_Si": 0.27, "share_of_its_oxygens_on_Hf": 0.62}}, "Si_O_Si_bridges": 43, "oxygens_on_one_Si": 10, "O_O_bonds": 0}, "structure_from_the_learned_potentials": {"cell_angstrom": [10.5, 10.5, 31.0], "elements": "O O Si Si O O O O O Si O O O Si Si Si O O Si O Si O O Si O Si O Si O O O O O O O Si Si O Si O Si Si Si O O O Si Si O Si O O O O Si O O Si O O O O O O Si O O O O O Si O Hf O O O O Hf Hf Hf O O O O O Hf O Hf O Hf O O O O Hf Hf O O Hf O O O Hf Hf Hf O O O O Hf O O Hf O O Hf Hf O O O O O O O O Hf O Hf O O O O Hf O O O Hf Hf O Hf O O Hf O O O Sm Sm O Sm O O O Sm O Sm O O Sm O O O O O Sm O O Sm Sm O Sm O Sm Sm", "tags": "010111000101001111101011001110110110000000100001010000011011101101010011221212221111212121112222121211121222112221121122122111121112122122211212111111111111111111111111111111", "positions_angstrom": [[4.548, 9.423, 6.453], [9.828, 3.472, 9.534], [1.286, 8.733, 9.062], [0.433, 2.363, 9.978], [7.899, 1.797, 12.9], [3.811, 1.671, 11.277], [8.358, 1.677, 8.623], [8.595, 7.397, 7.916], [8.01, 4.345, 7.728], [4.261, 5.579, 10.323], [7.079, 8.586, 5.963], [10.358, 1.147, 10.909], [4.397, 6.359, 8.84], [4.321, 5.8, 7.343], [7.688, 0.289, 13.566], [3.402, 0.798, 12.621], [8.895, 8.542, 10.271], [8.262, 4.439, 12.283], [9.208, 5.626, 11.691], [0.946, 1.65, 8.605], [9.36, 7.285, 9.322], [2.76, 8.645, 8.375], [5.942, 1.506, 9.857], [8.216, 3.287, 13.461], [8.089, 6.135, 5.737], [7.242, 4.876, 6.384], [7.648, 9.493, 12.448], [4.517, 2.339, 9.94], [3.983, 9.796, 12.563], [6.336, 0.711, 5.481], [7.05, 3.69, 14.54], [2.702, 5.519, 10.853], [6.229, 2.314, 7.521], [7.481, 4.551, 17.03], [2.283, 4.176, 13.217], [0.662, 1.818, 6.994], [0.393, 9.435, 6.387], [3.767, 2.085, 8.455], [6.037, 2.273, 5.923], [2.039, 2.406, 6.419], [8.977, 3.139, 8.192], [6.831, 1.205, 8.521], [0.698, 10.419, 11.553], [0.237, 0.528, 6.088], [6.647, 10.227, 7.9], [4.456, 2.57, 5.782], [3.451, 2.866, 7.038], [8.899, 8.605, 11.893], [1.895, 8.942, 5.946], [1.734, 4.57, 11.747], [9.952, 2.892, 6.909], [6.951, 3.549, 5.411], [3.434, 4.455, 7.32], [9.718, 8.455, 5.794], [8.378, 7.651, 6.329], [4.698, 3.968, 10.157], [1.492, 3.194, 10.865], [3.227, 8.516, 6.801], [8.917, 0.016, 14.554], [0.271, 5.304, 11.939], [1.708, 0.635, 12.619], [3.613, 6.975, 6.473], [9.938, 4.924, 17.821], [3.518, 1.505, 14.099], [6.135, 9.835, 6.403], [8.91, 5.949, 10.128], [0.512, 7.299, 9.239], [10.275, 9.353, 12.358], [0.296, 9.447, 8.0], [5.799, 5.492, 6.777], [6.336, 4.095, 15.949], [1.48, 9.572, 10.423], [1.596, 0.097, 24.059], [5.431, 8.852, 23.58], [4.415, 7.006, 20.913], [0.227, 0.101, 25.532], [9.453, 3.947, 20.673], [9.433, 1.847, 25.159], [1.595, 7.098, 24.058], [9.433, 8.846, 25.162], [6.608, 2.786, 19.275], [8.069, 1.22, 20.659], [1.436, 0.179, 21.819], [4.598, 7.704, 18.248], [5.476, 7.1, 25.538], [4.668, 3.044, 18.606], [8.288, 0.097, 25.587], [5.819, 5.498, 21.269], [2.708, 1.847, 23.775], [8.237, 7.612, 20.223], [4.407, 2.09, 20.599], [3.545, 4.583, 17.642], [0.228, 7.1, 25.532], [8.287, 3.598, 25.586], [4.18, 8.846, 25.163], [6.844, 7.098, 24.064], [1.305, 4.343, 15.744], [0.18, 5.353, 23.575], [0.212, 0.902, 18.065], [7.956, 1.848, 23.776], [4.589, 4.704, 19.874], [6.274, 0.04, 22.045], [8.374, 3.909, 18.934], [1.595, 3.598, 24.058], [5.36, 8.836, 21.411], [8.287, 7.097, 25.589], [5.476, 0.099, 25.536], [7.956, 5.348, 23.775], [3.83, 9.886, 20.547], [6.281, 1.903, 21.303], [7.958, 8.847, 23.776], [5.476, 3.599, 25.538], [4.18, 5.347, 25.164], [1.443, 7.023, 21.97], [9.886, 6.508, 20.346], [4.181, 1.846, 25.165], [3.733, 9.527, 18.44], [9.424, 10.003, 17.714], [0.181, 8.852, 23.575], [5.43, 5.352, 23.581], [6.679, 3.73, 21.966], [0.227, 3.599, 25.53], [3.035, 3.598, 25.586], [2.043, 7.9, 19.445], [0.984, 1.751, 16.498], [1.084, 8.775, 21.057], [9.054, 2.161, 18.189], [6.845, 0.096, 24.064], [7.189, 5.708, 19.774], [2.35, 6.78, 17.049], [7.854, 6.903, 15.506], [3.036, 0.097, 25.587], [3.382, 6.256, 19.077], [0.18, 1.852, 23.573], [2.709, 8.848, 23.772], [0.704, 1.967, 19.752], [9.432, 5.347, 25.16], [6.844, 3.598, 24.064], [5.429, 1.853, 23.58], [2.568, 1.242, 20.403], [0.011, 7.478, 16.006], [3.035, 7.097, 25.585], [0.549, 5.193, 21.348], [2.708, 5.348, 23.774], [8.507, 7.504, 18.243], [9.759, 9.044, 20.491], [2.037, 8.296, 15.542], [4.964, 7.992, 12.919], [2.881, 2.224, 18.59], [1.432, 3.746, 17.856], [5.035, 6.493, 11.412], [8.866, 7.065, 12.467], [3.289, 9.778, 16.469], [9.418, 5.395, 15.705], [6.698, 9.009, 19.89], [1.184, 2.579, 14.458], [6.753, 9.322, 16.875], [6.853, 7.235, 21.894], [3.236, 5.335, 15.43], [5.055, 0.573, 18.157], [3.436, 7.255, 14.303], [5.412, 5.405, 15.753], [5.465, 2.825, 16.541], [1.626, 5.25, 19.571], [9.939, 1.946, 21.489], [6.24, 0.131, 14.243], [9.613, 3.46, 14.272], [8.712, 8.888, 15.958], [6.551, 7.055, 17.251], [1.383, 3.46, 21.939], [0.258, 6.973, 18.3], [1.843, 10.345, 18.986], [4.909, 0.682, 15.787], [7.406, 0.257, 18.58]]}, "structure_after_r2SCAN": {"cell_angstrom": [10.5, 10.5, 31.0], "elements": "O O Si Si O O O O O Si O O O Si Si Si O O Si O Si O O Si O Si O Si O O O O O O O Si Si O Si O Si Si Si O O O Si Si O Si O O O O Si O O Si O O O O O O Si O O O O O Si O Hf O O O O Hf Hf Hf O O O O O Hf O Hf O Hf O O O O Hf Hf O O Hf O O O Hf Hf Hf O O O O Hf O O Hf O O Hf Hf O O O O O O O O Hf O Hf O O O O Hf O O O Hf Hf O Hf O O Hf O O O Sm Sm O Sm O O O Sm O Sm O O Sm O O O O O Sm O O Sm Sm O Sm O Sm Sm", "tags": "010111000101001111101011001110110110000000100001010000011011101101010011221212221111212121112222121211121222112221121122122111121112122122211212111111111111111111111111111111", "positions_angstrom": [[4.548, 9.423, 6.453], [9.81, 3.435, 9.556], [1.286, 8.733, 9.062], [0.426, 2.325, 9.984], [7.919, 2.055, 12.31], [3.789, 1.577, 11.187], [8.358, 1.677, 8.623], [8.595, 7.397, 7.916], [8.01, 4.345, 7.728], [4.262, 5.555, 10.308], [7.079, 8.586, 5.963], [10.435, 1.094, 10.96], [4.397, 6.359, 8.84], [4.321, 5.8, 7.343], [8.051, 0.69, 13.197], [3.515, 0.828, 12.631], [8.97, 8.614, 10.22], [7.984, 4.656, 11.955], [9.145, 5.676, 11.51], [0.946, 1.65, 8.605], [9.38, 7.343, 9.281], [2.76, 8.645, 8.375], [5.952, 1.505, 9.85], [7.933, 3.503, 13.093], [8.089, 6.135, 5.737], [7.242, 4.876, 6.384], [7.923, 9.678, 12.383], [4.518, 2.32, 9.926], [4.326, 9.916, 12.893], [6.336, 0.711, 5.481], [6.656, 3.731, 14.077], [2.676, 5.527, 10.753], [6.229, 2.314, 7.521], [7.271, 4.788, 16.493], [2.171, 4.248, 13.103], [0.662, 1.818, 6.994], [0.393, 9.435, 6.387], [3.767, 2.085, 8.455], [6.037, 2.273, 5.923], [2.039, 2.406, 6.419], [8.977, 3.139, 8.192], [6.831, 1.205, 8.521], [0.802, 10.36, 11.564], [0.237, 0.528, 6.088], [6.647, 10.227, 7.9], [4.456, 2.57, 5.782], [3.451, 2.866, 7.038], [9.029, 8.627, 11.836], [1.895, 8.942, 5.946], [1.685, 4.594, 11.628], [9.952, 2.892, 6.909], [6.951, 3.549, 5.411], [3.434, 4.455, 7.32], [9.718, 8.455, 5.794], [8.378, 7.651, 6.329], [4.681, 3.941, 10.149], [1.495, 3.162, 10.837], [3.227, 8.516, 6.801], [9.437, 0.628, 14.015], [0.183, 5.267, 11.76], [1.844, 0.441, 12.645], [3.613, 6.975, 6.473], [9.607, 5.367, 17.43], [3.514, 1.746, 13.946], [6.135, 9.835, 6.403], [8.865, 5.998, 9.972], [0.512, 7.299, 9.239], [10.487, 9.174, 12.33], [0.296, 9.447, 8.0], [5.799, 5.492, 6.777], [6.068, 4.245, 15.508], [1.566, 9.583, 10.385], [1.494, 0.469, 23.607], [5.329, 9.223, 23.128], [4.266, 7.314, 20.504], [0.126, 0.473, 25.08], [9.29, 4.386, 20.176], [9.332, 2.219, 24.707], [1.494, 7.469, 23.606], [9.332, 9.218, 24.71], [6.395, 3.065, 18.832], [7.851, 1.552, 20.216], [1.246, 0.513, 21.424], [4.288, 7.91, 17.793], [5.374, 7.472, 25.086], [4.416, 3.299, 18.217], [8.186, 0.469, 25.135], [5.688, 5.853, 20.839], [2.606, 2.219, 23.323], [8.052, 8.003, 19.726], [4.2, 2.435, 20.239], [3.267, 4.838, 17.317], [0.127, 7.472, 25.08], [8.186, 3.97, 25.134], [4.079, 9.218, 24.711], [6.743, 7.469, 23.612], [0.818, 4.454, 15.428], [0.079, 5.725, 23.122], [-0.087, 1.096, 17.79], [7.854, 2.22, 23.324], [4.455, 4.989, 19.491], [6.087, 0.394, 21.59], [8.148, 4.296, 18.5], [1.494, 3.969, 23.606], [5.159, 9.188, 21.0], [8.186, 7.468, 25.136], [5.375, 0.471, 25.084], [7.855, 5.72, 23.323], [3.585, 10.175, 20.171], [6.063, 2.273, 20.905], [7.857, 9.219, 23.324], [5.375, 3.971, 25.086], [4.078, 5.719, 24.712], [1.324, 7.416, 21.509], [9.715, 6.998, 20.001], [4.079, 2.218, 24.713], [3.364, 9.694, 18.055], [9.008, 10.397, 17.196], [0.08, 9.224, 23.123], [5.328, 5.724, 23.128], [6.581, 4.093, 21.516], [0.126, 3.971, 25.078], [2.934, 3.97, 25.134], [1.938, 8.202, 18.987], [0.795, 1.802, 16.243], [0.877, 9.165, 20.558], [8.989, 2.614, 17.807], [6.744, 0.468, 23.612], [6.998, 6.069, 19.266], [1.963, 7.051, 16.448], [7.264, 7.34, 14.812], [2.934, 0.469, 25.134], [3.196, 6.481, 18.741], [0.079, 2.224, 23.121], [2.608, 9.22, 23.32], [0.531, 2.272, 19.373], [9.33, 5.719, 24.708], [6.743, 3.97, 23.612], [5.328, 2.225, 23.128], [2.384, 1.563, 20.034], [-0.388, 7.834, 15.433], [2.933, 7.469, 25.133], [0.363, 5.616, 20.939], [2.606, 5.72, 23.322], [8.261, 7.871, 17.738], [9.572, 9.519, 19.873], [1.738, 8.63, 14.844], [5.207, 7.774, 13.074], [2.665, 2.436, 18.225], [1.024, 3.97, 17.598], [5.107, 6.378, 11.408], [8.897, 7.087, 12.358], [2.958, 9.94, 16.12], [9.133, 5.737, 15.224], [6.439, 9.315, 19.449], [0.741, 2.552, 14.198], [6.3, 9.568, 16.451], [6.731, 7.581, 21.437], [2.892, 5.45, 15.062], [4.723, 0.809, 17.84], [3.245, 7.356, 13.932], [5.156, 5.554, 15.31], [5.269, 3.013, 16.233], [1.392, 5.63, 19.163], [9.709, 2.349, 21.089], [6.833, 0.595, 14.219], [9.267, 3.738, 13.962], [8.296, 9.33, 15.372], [6.256, 7.262, 16.856], [1.252, 3.875, 21.491], [0.071, 7.402, 17.757], [1.506, 10.551, 18.73], [4.852, 0.724, 15.499], [7.052, 0.632, 18.209]]}, "notes_on_the_results": {"known_limit": "Where our DFT code holds a lanthanide's 4f shell in the core, it uses pslibrary's PAW files with an added f projector. That projector was set by agreement with VASP, so a repeat in VASP isn't wholly independent. "}, "run_times": ["melt and quench of 2 cells with the learned potential PET-MAD, 64 runs (174 atoms): 2,109 to 6,602 s each on 4 vCPUs (AMD EPYC, Intel Xeon).", "r²SCAN relaxation in our DFT code, 126 runs (174 atoms): 210 to 1,578 s each on 16 vCPUs (AMD EPYC, Intel Xeon).", "HSE06 single point in our DFT code, 4 runs (174 atoms): 785 to 1,140 s each on 16 vCPUs (AMD EPYC, Intel Xeon)."]}